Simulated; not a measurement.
{"material": "amorphous SiO₂/largely crystalline HfO₂ with an oxide layer of Li, at 3.6×10¹⁴ cations/cm²", "family": "thinner and thicker dipole layers between amorphous silica and largely crystalline hafnia", "design": {"dopant": "Li", "codopant": null, "share": 50, "cations": 4}, "added_cations_1e14_per_cm2": {"Li": 3.63}, "method": "Learned potentials made this structure. NEP89 quenched the two films, and PET-MAD relaxed them, and then, with every mass set to 25 u, melted the middle of the stack at 5000 K, held it at 3200 K for 4.5 ps, cooled it to 1400 K in 9 ps and then to 100 K, and relaxed it. r²SCAN at 500 eV (PAW, Γ point, dipole correction) then relaxed it for up to 12 steps, towards 0.12 eV/Å. Atoms tagged 0 stayed where the potentials put them, and those tagged 2 moved as one body. The undoped stacks' and crystalline oxides' values were calculated beforehand in the DFT code, with the same PAW files. A threshold shift is the vacuum step of a blank, which is the same stack with a layer of HfO₂, less this stack's. The blank's layer has as many cations as this one. What HSE06 adds to the blank is taken from a blank with eight. No cell was tested for whether bonds still join the silica to the hafnia.", "check_against_measurements": "At this dose the method failed its check. With La, Al and Y, mean shifts from the blank were 0.165 V off, where predicting no shift gives 0.166, though the three came out in the measured order. From the stack with no layer, which wasn't the check's zero, they were 0.05 V off. The measured values were interpolated or scaled from other doses, and the other elements and quantities are unchecked at this one. No measured shift was compared for Li.", "limits": "There is no silicon channel, gate metal or fixed charge, and the layer was put at the interface by hand. The potentials have no explicit long-range electrostatics. PET-MAD's energies favour large dipoles more than r²SCAN's do, so it probably exaggerates differences between layers. The slab's free faces can set its gap. The melt's height is fixed by an assumed volume for each oxide, which the added thickness mostly repeats.", "note": "This is one small glass. Its step scatters from glass to glass by 0.6 to 1.2 V, depending on the layer, so only the mean of many is a prediction. A state's shares are as the DFT code divides it among the atoms, and another division would give other shares.", "zero_of_the_shifts": "The blank only adds HfO₂ to HfO₂, which should shift nothing, yet its vacuum step lies 0.21 ± 0.05 V from that of the stack with no layer, for an unknown cause. So the zero of these shifts is unsure by about that much, and those from the blank were mostly more negative than the measured ones.", "threshold_shift_of_all_cells_V": {"mean": -0.721, "standard_error": 0.085, "cells": 127, "mean_from_the_stack_with_no_layer": -0.509}, "r2SCAN": {"vacuum_step_hafnia_less_silica_eV": -2.01, "slab_gap_eV": 3.007, "highest_filled_state_shares": {"O": 0.95, "Si": 0.05, "Hf": 0.0, "Li": 0.0}, "lowest_empty_state_shares": {"O": 0.39, "Si": 0.0, "Hf": 0.61, "Li": 0.0}, "threshold_shift_V": 0.607, "largest_force_left_eV_per_angstrom": 0.077, "dopants": {"Li": {"effective_coordination_number": 3.32, "oxygen_bond_angstrom": 2.012, "share_of_its_oxygens_on_Si": 0.5, "share_of_its_oxygens_on_Hf": 0.71}}, "Si_O_Si_bridges": 43, "oxygens_on_one_Si": 9, "O_O_bonds": 0}, "structure_from_the_learned_potentials": {"cell_angstrom": [10.5, 10.5, 27.0], "elements": "O O O Si O Si Si Si Si O O O Si O O Si O O Si O Si O O Si O Si O Si O Si O O O O O Si O O Si O Si O O O O O O Si O O O O O O O Si O Si Si Si Si O Si O O O O O Si O O O O Hf O Hf Hf O O O O O O O O O Hf Hf O O O Hf O Hf O O O O Hf O Hf O O O Hf O Hf Hf O O O O Hf Hf Hf O Hf Hf O Hf O O O Hf Hf Hf O O O Hf O Hf O O O O O O O O Hf O O O Li Li Li O Li O", "tags": "101001111001011111000011000010001111110101010010000100011110101101010100221221221222211121211122222122112111212212211112111122121221112121111222111111", "positions_angstrom": [[2.317, 5.284, 10.509], [8.64, 5.703, 7.556], [2.397, 9.849, 9.116], [5.654, 4.928, 6.746], [6.681, 10.021, 8.856], [6.937, 1.1, 8.816], [1.676, 6.46, 11.479], [3.638, 7.211, 13.75], [1.437, 4.718, 9.256], [6.353, 4.644, 8.193], [8.553, 8.902, 7.438], [1.858, 2.721, 12.032], [1.719, 0.686, 8.537], [7.15, 2.184, 12.518], [6.334, 6.61, 10.594], [8.602, 1.469, 12.643], [6.374, 1.931, 10.09], [9.838, 2.194, 11.855], [2.967, 1.622, 5.968], [2.766, 3.223, 5.657], [8.082, 9.222, 8.935], [2.188, 3.916, 8.026], [8.554, 8.504, 10.258], [0.667, 2.478, 10.952], [8.873, 7.211, 5.409], [7.969, 4.474, 8.403], [9.904, 9.843, 5.397], [2.728, 4.519, 6.611], [7.814, 5.405, 12.491], [0.227, 0.651, 5.938], [0.451, 7.987, 6.778], [4.494, 1.259, 5.474], [5.835, 4.18, 11.424], [8.527, 10.473, 12.065], [8.102, 4.627, 9.993], [2.832, 8.345, 9.411], [1.202, 1.39, 9.892], [6.322, 9.128, 11.461], [8.563, 2.838, 6.015], [3.493, 3.786, 13.842], [8.208, 5.837, 5.985], [8.548, 0.682, 8.923], [2.876, 1.287, 7.562], [4.483, 2.093, 12.035], [8.455, 3.114, 7.629], [5.592, 3.574, 5.881], [3.064, 8.464, 14.489], [9.53, 8.482, 6.224], [0.432, 0.506, 7.554], [6.58, 5.996, 5.938], [1.726, 0.815, 5.276], [1.832, 7.814, 10.587], [4.114, 5.325, 6.872], [0.811, 6.047, 8.565], [7.326, 1.817, 5.6], [7.918, 9.03, 11.73], [2.887, 1.249, 13.995], [3.178, 2.454, 12.969], [5.396, 7.829, 11.159], [1.43, 6.865, 7.313], [5.938, 2.542, 11.5], [1.761, 5.754, 6.162], [7.059, 5.246, 11.112], [0.36, 3.76, 9.986], [8.563, 4.352, 5.329], [2.47, 6.462, 12.869], [5.712, 1.647, 7.713], [4.326, 8.194, 10.009], [5.797, 2.002, 6.142], [8.262, 8.0, 12.857], [2.737, 7.598, 7.943], [9.898, 2.016, 5.634], [8.303, 3.033, 19.911], [9.777, 10.032, 21.295], [8.891, 1.506, 14.249], [9.779, 3.032, 21.295], [1.94, 8.282, 20.192], [7.104, 8.309, 18.076], [0.573, 4.78, 21.663], [3.053, 6.532, 19.908], [9.313, 4.753, 14.653], [5.774, 6.534, 19.714], [8.632, 1.283, 21.724], [3.381, 4.782, 21.722], [8.301, 6.535, 19.912], [3.902, 2.78, 16.562], [5.577, 3.179, 17.545], [2.621, 1.236, 15.942], [0.572, 8.282, 21.666], [7.37, 6.521, 16.148], [5.773, 10.032, 19.714], [5.646, 9.857, 17.532], [4.593, 5.05, 17.185], [0.792, 6.52, 17.524], [0.526, 3.031, 19.707], [5.821, 1.281, 21.671], [3.055, 3.032, 19.907], [8.632, 8.284, 21.724], [4.527, 3.031, 21.298], [1.408, 10.096, 15.913], [7.19, 1.283, 20.199], [3.38, 1.283, 21.721], [4.289, 6.053, 14.705], [4.019, 0.148, 16.846], [7.192, 4.783, 20.198], [9.735, 7.696, 14.954], [5.842, 6.581, 17.567], [0.487, 9.842, 17.614], [0.524, 10.031, 19.709], [6.978, 4.712, 18.082], [0.524, 6.532, 19.709], [8.633, 4.784, 21.723], [8.408, 8.385, 16.274], [7.188, 8.283, 20.201], [1.942, 4.78, 20.192], [1.41, 1.318, 17.958], [3.142, 4.662, 15.708], [9.311, 6.376, 13.387], [1.434, 3.075, 15.808], [4.524, 10.031, 21.299], [1.816, 8.283, 18.06], [6.825, 3.109, 15.946], [1.823, 4.737, 18.104], [8.284, 4.608, 16.312], [1.941, 1.282, 20.192], [9.777, 6.532, 21.295], [9.219, 10.363, 16.788], [5.821, 4.781, 21.668], [0.146, 6.253, 11.951], [4.524, 6.53, 21.298], [5.776, 3.031, 19.714], [7.956, 1.266, 16.048], [9.852, 8.04, 17.6], [6.904, 9.927, 15.899], [3.379, 8.282, 21.72], [4.671, 8.095, 17.253], [0.572, 1.283, 21.663], [6.668, 1.305, 17.897], [1.748, 6.086, 15.875], [9.229, 2.677, 16.807], [0.507, 3.224, 17.594], [3.052, 10.032, 19.908], [8.301, 10.033, 19.911], [5.82, 8.282, 21.673], [1.209, 8.672, 14.626], [4.839, 4.957, 13.138], [10.312, 3.076, 14.521], [4.789, 7.363, 12.574], [3.159, 8.742, 16.339], [9.841, 5.049, 17.491]]}, "structure_after_r2SCAN": {"cell_angstrom": [10.5, 10.5, 27.0], "elements": "O O O Si O Si Si Si Si O O O Si O O Si O O Si O Si O O Si O Si O Si O Si O O O O O Si O O Si O Si O O O O O O Si O O O O O O O Si O Si Si Si Si O Si O O O O O Si O O O O Hf O Hf Hf O O O O O O O O O Hf Hf O O O Hf O Hf O O O O Hf O Hf O O O Hf O Hf Hf O O O O Hf Hf Hf O Hf Hf O Hf O O O Hf Hf Hf O O O Hf O Hf O O O O O O O O Hf O O O Li Li Li O Li O", "tags": "101001111001011111000011000010001111110101010010000100011110101101010100221221221222211121211122222122112111212212211112111122121221112121111222111111", "positions_angstrom": [[2.452, 5.289, 10.453], [8.64, 5.703, 7.556], [2.404, 9.851, 9.113], [5.654, 4.928, 6.746], [6.681, 10.021, 8.856], [6.998, 1.086, 8.75], [1.818, 6.446, 11.441], [3.868, 7.05, 13.613], [1.489, 4.744, 9.249], [6.353, 4.644, 8.193], [8.553, 8.902, 7.438], [1.854, 2.694, 12.103], [1.719, 0.686, 8.537], [7.179, 2.204, 12.485], [6.482, 6.596, 10.37], [8.632, 1.465, 12.51], [6.595, 2.019, 10.003], [9.841, 2.216, 11.725], [2.967, 1.622, 5.968], [2.766, 3.223, 5.657], [8.082, 9.222, 8.935], [2.188, 3.916, 8.026], [8.578, 8.478, 10.24], [0.718, 2.501, 10.928], [8.873, 7.211, 5.409], [7.969, 4.474, 8.403], [9.904, 9.843, 5.397], [2.728, 4.519, 6.611], [7.852, 5.511, 12.436], [0.227, 0.651, 5.938], [0.451, 7.987, 6.778], [4.494, 1.259, 5.474], [5.937, 4.204, 11.346], [8.48, 10.501, 11.893], [8.2, 4.594, 9.977], [2.912, 8.366, 9.377], [1.27, 1.415, 9.895], [6.368, 8.981, 11.526], [8.563, 2.838, 6.015], [3.761, 3.697, 13.66], [8.208, 5.837, 5.985], [8.592, 0.612, 8.85], [2.876, 1.287, 7.562], [4.529, 2.087, 11.72], [8.455, 3.114, 7.629], [5.592, 3.574, 5.881], [3.523, 8.398, 14.313], [9.53, 8.482, 6.224], [0.432, 0.506, 7.554], [6.58, 5.996, 5.938], [1.726, 0.815, 5.276], [2.008, 7.829, 10.621], [4.114, 5.325, 6.872], [0.811, 6.047, 8.565], [7.326, 1.817, 5.6], [7.977, 8.988, 11.726], [3.194, 1.129, 13.775], [3.334, 2.396, 12.799], [5.487, 7.729, 10.999], [1.43, 6.865, 7.313], [6.033, 2.569, 11.381], [1.761, 5.754, 6.162], [7.156, 5.271, 11.035], [0.432, 3.802, 10.012], [8.563, 4.352, 5.329], [2.498, 6.454, 12.899], [5.712, 1.647, 7.713], [4.445, 8.218, 9.876], [5.797, 2.002, 6.142], [8.491, 8.076, 12.903], [2.737, 7.598, 7.943], [9.898, 2.016, 5.634], [8.814, 2.855, 19.66], [10.288, 9.854, 21.045], [9.103, 1.41, 14.056], [10.29, 2.854, 21.045], [2.45, 8.104, 19.942], [7.589, 8.127, 17.83], [1.084, 4.602, 21.413], [3.564, 6.354, 19.657], [9.698, 4.603, 14.361], [6.285, 6.356, 19.463], [9.143, 1.105, 21.474], [3.891, 4.604, 21.471], [8.812, 6.357, 19.661], [4.348, 2.6, 16.354], [6.029, 3.02, 17.314], [3.058, 1.062, 15.732], [1.083, 8.104, 21.416], [7.848, 6.346, 15.88], [6.284, 9.854, 19.464], [6.095, 9.67, 17.298], [5.074, 4.874, 16.97], [1.217, 6.37, 17.293], [1.037, 2.853, 19.457], [6.332, 1.104, 21.42], [3.566, 2.854, 19.657], [9.143, 8.106, 21.474], [5.038, 2.853, 21.047], [1.844, 9.93, 15.681], [7.701, 1.105, 19.949], [3.89, 1.105, 21.47], [4.596, 5.919, 14.541], [4.485, -0.036, 16.591], [7.702, 4.605, 19.947], [10.202, 7.547, 14.744], [6.335, 6.402, 17.312], [0.94, 9.67, 17.37], [1.034, 9.853, 19.458], [7.467, 4.551, 17.841], [1.035, 6.354, 19.458], [9.144, 4.607, 21.473], [8.854, 8.251, 16.023], [7.699, 8.105, 19.95], [2.453, 4.602, 19.942], [1.893, 1.145, 17.714], [3.522, 4.498, 15.576], [9.502, 6.326, 13.242], [1.863, 2.924, 15.588], [5.034, 9.854, 21.048], [2.286, 8.118, 17.816], [7.256, 2.949, 15.732], [2.313, 4.559, 17.837], [8.743, 4.408, 16.057], [2.452, 1.104, 19.941], [10.288, 6.354, 21.045], [9.682, 10.192, 16.53], [6.332, 4.603, 21.418], [0.256, 6.217, 11.767], [5.035, 6.353, 21.048], [6.287, 2.853, 19.463], [8.373, 1.096, 15.886], [10.299, 7.883, 17.361], [7.338, 9.758, 15.683], [3.89, 8.104, 21.469], [5.139, 7.907, 17.062], [1.083, 1.105, 21.413], [7.125, 1.129, 17.684], [2.161, 5.953, 15.664], [9.658, 2.501, 16.629], [0.95, 3.054, 17.352], [3.562, 9.854, 19.658], [8.812, 9.855, 19.661], [6.331, 8.104, 21.422], [1.639, 8.52, 14.358], [5.12, 4.907, 12.992], [10.831, 3.024, 14.029], [4.852, 7.01, 12.289], [3.62, 8.584, 16.162], [10.308, 4.869, 17.226]]}, "run_times": ["melt and quench of 2 cells with the learned potential PET-MAD, 64 runs (150 atoms): 2,123 to 4,184 s each on 4 vCPUs (AMD EPYC, Intel Xeon).", "r²SCAN relaxation, 127 runs (150 atoms): 63 to 584 s each on 16 vCPUs (AMD EPYC, Intel Xeon).", "HSE06 single point, 4 runs (150 atoms): 293 to 664 s each on 16 vCPUs (AMD EPYC)."]}